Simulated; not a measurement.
{"formula": "LaBr3", "space_group": "P6_3/m", "property": "a structure, formation energy and energy above competing phases from up to four learned potentials", "method": {"name": "a look by learned potentials, starting from the crystal as relaxed in r²SCAN+rVV10", "program": "UPET 0.3.1; MACE 0.3.16; ASE 3.30", "run_in": "the learned potential PET-MAD", "as_run": ["Learned potentials relaxed the crystal again, with its symmetry kept, so the structure and all values here come from their relaxations and not from DFT's. They give no moments and no gap. This is PET-MAD's structure."], "in_general": "Up to four learned potentials, and not DFT, relax the crystal, its elements and its likeliest competing phases: PET-MAD 1.6 and PET-OMATPES, which learned r²SCAN, and PET-OMat and MACE-MPA-0, which learned PBE. The first that suits it gives the values. None has dispersion or tells magnetic orders apart. For nine in ten dense, nonmagnetic crystals, volume was within 1% of r²SCAN's, and energy above competing phases within 25 meV per atom. ASE relaxes each structure, and our own scripts compare their energies. A gas is taken as a solid, with a fixed correction to r²SCAN's gas in the potentials that learned that functional."}, "notes": ["potential | learned from | space group | volume (Å³ per atom) | formation energy (eV per atom) | height above the lowest mixture (meV per atom) | height above the formula's lowest other listed structure (meV per atom)", "Fixed settings of the potentials' relaxations of a crystal and its competing phases, unless a run says otherwise: BFGS moves the atoms and the cell together, in steps of up to 0.15 Å, until the forces are under 0.003 eV/Å or ten energies in a row lie within 0.04 meV per atom. It stops after 300 steps, or fewer in a cell of over 20 atoms, and has then settled only if its energy moved by under 2 meV per atom in the last fifth of those steps."], "values": {"volume_in_a_learned_potential_at_its_own_relaxed_structure_in_Å³_per_atom": 31.54, "formation_energy_in_a_learned_potential_at_its_own_relaxed_structures_in_eV_per_atom": -2.3, "energy_above_competing_phases_in_a_learned_potential_at_its_own_relaxed_structures_in_meV_per_atom": -274}, "structure": {"cell": {"a": 7.964, "c": 4.509}, "sites": [["La", "2c", "1/3", "2/3", 0.25], ["Br", "6h", 0.3841, 0.086, 0.25]], "relaxed_in": "r²SCAN+rVV10", "starting_structure": "a measured one from the Crystallography Open Database"}, "notes_on_the_results": {"notes": ["Learned potentials relaxed the crystal again, with its symmetry kept, so the structure and all values here come from their relaxations and not from DFT's. They give no moments and no gap. This is PET-MAD's structure.", "Relaxed LaBr₃: space group P6_3/m, 8 atoms in the primitive cell, 31.54 Å³ per atom, 4.98 g/cm³", "{\"group\": \"P6_3/m\", \"cell\": {\"a\": 7.987, \"c\": 4.567}, \"sites\": [[\"La\", \"2c\", \"1/3\", \"2/3\", 0.25], [\"Br\", \"6h\", 0.3878, 0.0867, 0.25]]}", "Neighbours: La has 9 Br (6 at 3.11 and 3 at 3.16 Å) [LaBr₉ tricapped trigonal prism]. Br has 3 La (2 at 3.11 and 1 at 3.16 Å).", "PET-MAD | r²SCAN | P6_3/m | 31.54 | −2.300 | −274 | −21", "PET-OMATPES | r²SCAN | P6_3/m | 31.72 | −2.315 | −257 | −19", "PET-OMat | PBE | P6_3/m | 32.26 | −2.027 | −210 | −1", "MACE-MPA-0 | PBE | P6_3/m | 32.38 | −2.026 | −208 | −3", "Each potential's energies are on its own scale. It relaxed the elements too, and the listed phases that were likeliest to compete: 2 compounds of other formulas and one other structure of this formula. In PET-MAD the energy above these competing phases is −274 meV per atom, which is the height above the mixture.", "In each potential, the lowest mixture is 58% La₂Br₅ (from the Materials Project, space group P2_1/m) and 42% LaBr₄ (from Alexandria, space group P-1), by atoms. In each potential, the formula's lowest other listed structure is LaBr₃ (structure by analogy, space group Cmcm).", "Relaxing the crystal took 12 steps in PET-MAD, 13 steps in PET-OMATPES (from PET-MAD's result), 14 steps in PET-OMat and 15 steps in MACE-MPA-0."]}, "run_times": {"this_calculation": ["The learned potentials MACE-MPA-0, PET-MAD, PET-OMat and PET-OMATPES, relaxation in each, 8 runs: from 15 s (8 atoms) to 45 s (10 atoms) on 4 vCPUs, summing to 3.7 min."]}}